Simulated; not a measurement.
{"formula": "KCrSn2Br8", "space_group": "P-1", "property": "band gap", "method": {"name": "HSE06, without phonons or spin–orbit coupling, but for the values that name the coupling", "program": "dft", "known_error": "In our tests on 44 magnetic insulators of 3d metals, HSE06 missed the measured gap, mostly an edge of absorption, by 0.7 eV on average, and was usually too wide."}, "notes": ["The least direct gap is taken within one spin.", "HSE06's band edges were sought on its k-mesh, at points where the ground state's bands lie at or near their edges, and where its own levels pointed to a narrower gap. So a place that symmetry doesn't fix is usually taken from those bands, and is only rough.", "That is with the moments along c, and is only an estimate, since a magnet's band edges may be other states in the two methods.", "Coordinates of k are in the reciprocal axes of the conventional cell.", "The remaining notes are on the crystal's structure and ground state.", "r²SCAN+U+rVV10 can choose the wrong magnetic order, or give one to a crystal that really has none."], "caution": "The crystal's structure or ground state is in some doubt; see the notes after the results.", "structure": {"cell": {"a": 6.917, "b": 6.878, "c": 8.496, "alpha": 89.8, "beta": 109.22, "gamma": 99.6}, "sites": [["K", "1a", 0, 0, 0], ["Cr", "1b", 0, 0, 0.5], ["Sn", "2i", 0.6551, 0.5451, 0.2729], ["Br", "2i", 0.1043, 0.7126, 0.3895], ["Br", "2i", 0.2218, 0.2239, 0.3674], ["Br", "2i", 0.2536, 0.5487, 1.0068], ["Br", "2i", 0.3151, 0.04, 0.7681]], "relaxed_in": "r²SCAN+U+rVV10 (U = 1 eV on Cr)", "starting_structure": "a calculated one from the Alexandria database"}, "values": {"band_gap_eV": 2.36, "gap_type": "between opposite spins", "valence_top_at": "zone-boundary point k = (0, 0.5, −0.5)", "conduction_bottom_at": "near k = (0.33, 0, −0.33)", "least_direct_gap_eV": 2.46, "least_direct_gap_at": "zone-boundary point k = (0.5, 0, −0.5)", "band_gap_with_spin_orbit_eV": 2.33, "sizes_of_the_largest_moments_within_atomic_spheres_μB": {"Cr": 2.91}}, "ground_state": {"method": "r²SCAN+U+rVV10", "program": "dft", "energy_above_hull_meV_per_atom": 48, "band_gap_eV": 1.61, "band_gap_with_spin_orbit_eV": 1.58, "magnetic_order": "ferromagnetic", "kind_of_order_is_decided_in_this_method": false}, "notes_on_the_results": {"notes": ["The valence top is in the minority spin, and the conduction bottom in the other.", "The gap with spin–orbit coupling is HSE06's, less the 0.03 eV that the coupling takes from the gap in r²SCAN+U+rVV10 on this structure.", "The remaining notes are on the crystal's structure and ground state.", "The crystal's relaxation moved far from the starting structure.", "The crystal's strongest bonds, judged by their lengths, formed layers before its relaxation, and now form a three-dimensional network.", "The magnetic order is undecided, since the lowest states are too close to rank with confidence.", "The gap depends on the order: in r²SCAN+U+rVV10 and on the same k-points, another state, with opposed spins and no net moment, has a gap that is 0.11 eV wider."]}, "run_times": {"this_property": ["HSE06 single point with band energies (12 atoms, 18 k-points, bands at 8 k-points, spin-polarised): 32 s on 16 vCPUs (Intel Xeon)."]}}